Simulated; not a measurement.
{"material": "amorphous SiO₂/largely crystalline HfO₂ with an oxide layer of 50% Al and 50% Ra", "family": "dipole layers between amorphous silica and largely crystalline hafnia", "design": {"dopant": "Ra", "codopant": "Al", "share": 50}, "added_cations_1e14_per_cm2": {"Al": 3.63, "Ra": 3.63}, "method": "Learned potentials made this structure. NEP89 quenched the two films, and PET-MAD relaxed them, and then, with every mass set to 25 u, melted the middle of the stack at 5000 K, held it at 3200 K for 4.5 ps, cooled it to 1400 K in 9 ps and then to 100 K, and relaxed it. r²SCAN at 500 eV (PAW, Γ point, dipole correction) then relaxed it for up to 12 steps, towards 0.12 eV/Å. Atoms tagged 0 stayed where the potentials put them, and those tagged 2 moved as one body. The undoped stacks' and crystalline oxides' values were calculated beforehand in the DFT code, with the same PAW files. A threshold shift is the vacuum step of a blank, which is the same stack with a layer of HfO₂, less this stack's.", "check_against_measurements": "This method missed its check: for six elements, differences between mean shifts were 0.32 V off, where 0.25 was allowed and predicting no change gives 0.44. That supports a large change's direction, and not its size. The other quantities are unchecked. Measured with Al alone, in other stacks: +40 mV for each 10¹⁴/cm² (Suarez-Segovia et al., IEEE Electron Device Letters), and +0.12 V for 0.56 nm of its oxide (Zheng et al., IEEE Transactions on Electron Devices, 2022). No measured shift was compared for Ra.", "limits": "There is no silicon channel, gate metal or fixed charge, and the layer was put at the interface by hand. The potentials have no explicit long-range electrostatics. PET-MAD's energies favour large dipoles more than r²SCAN's do, so it probably exaggerates differences between layers. The slab's free faces can set its gap. The melt's height is fixed by an assumed volume for each oxide, which the added thickness mostly repeats.", "note": "This is one small glass. Its step scatters from glass to glass by 0.6 to 1.2 V, depending on the layer, so only the mean of many is a prediction. A state's shares are as the DFT code divides it among the atoms, and another division would give other shares.", "zero_of_the_shifts": "The blank only adds HfO₂ to HfO₂, which should shift nothing, yet its vacuum step lies 0.26 ± 0.05 V from that of the stack with no layer, for an unknown cause. So the zero of these shifts is unsure by about that much, and those from the blank were mostly more negative than the measured ones.", "threshold_shift_of_all_cells_V": {"mean": -0.494, "standard_error": 0.077, "cells": 127, "mean_from_the_stack_with_no_layer": -0.227}, "r2SCAN": {"vacuum_step_hafnia_less_silica_eV": -1.325, "slab_gap_eV": 3.774, "highest_filled_state_shares": {"O": 0.92, "Si": 0.05, "Hf": 0.0, "Al": 0.0, "Ra": 0.03}, "lowest_empty_state_shares": {"O": 0.55, "Si": 0.01, "Hf": 0.2, "Al": 0.15, "Ra": 0.09}, "threshold_shift_V": -0.235, "largest_force_left_eV_per_angstrom": 0.112, "dopants": {"Al": {"effective_coordination_number": 3.9, "oxygen_bond_angstrom": 1.757, "share_of_its_oxygens_on_Si": 0.42, "share_of_its_oxygens_on_Hf": 0.42}, "Ra": {"effective_coordination_number": 5.99, "oxygen_bond_angstrom": 2.779, "share_of_its_oxygens_on_Si": 0.21, "share_of_its_oxygens_on_Hf": 0.75}}, "Si_O_Si_bridges": 44, "oxygens_on_one_Si": 8, "O_O_bonds": 0}, "structure_from_the_learned_potentials": {"cell_angstrom": [10.5, 10.5, 29.0], "elements": "O O Si O O O O Si Si O O Si O O O Si O O Si Si Si O O Si O O O Si O O Si Si O O O O O Si Si O O O Si Si O O Si O O Si O O O O O O O O O Si O Si Si O O O O Si Si O O Si O Hf O Hf O Hf Hf O O Hf Hf O O O O Hf O O O O O O O Hf O Hf O Hf O Hf O O Hf O O Hf O O O Hf O Hf O O O O O Hf O O O Hf O O O O Hf Hf O Hf Hf Hf O O O Hf O O O O O Hf O Al O O Ra O O Al O Ra O O Ra Ra Al O O Al", "tags": "011101000101001110010010000011001100010010101110111010100001101011110111112211121121222211222112111112122111222222221111121112121221121222211222111111111111111111", "positions_angstrom": [[2.293, 9.936, 7.017], [7.669, 0.69, 9.891], [4.61, 8.264, 11.229], [2.635, 5.337, 10.632], [10.026, 10.475, 7.222], [0.455, 5.448, 12.286], [7.614, 9.796, 5.914], [3.198, 8.731, 6.423], [0.568, 2.601, 8.49], [4.187, 7.842, 12.754], [9.346, 1.275, 5.126], [1.751, 9.044, 10.749], [1.461, 1.271, 8.498], [9.196, 4.045, 5.257], [5.77, 2.54, 11.751], [6.295, 6.311, 9.632], [7.474, 7.023, 15.56], [6.15, 9.936, 8.069], [1.002, 10.329, 7.917], [6.892, 3.809, 11.5], [3.392, 6.002, 7.299], [3.493, 7.612, 7.576], [7.363, 7.428, 12.926], [0.441, 7.893, 5.623], [5.853, 1.203, 6.108], [0.282, 7.858, 7.264], [1.754, 5.787, 7.366], [6.083, 5.442, 6.565], [7.551, 7.196, 10.225], [4.961, 0.595, 10.269], [0.398, 6.431, 8.075], [9.341, 2.633, 6.046], [6.416, 4.855, 10.393], [3.746, 2.96, 10.181], [2.081, 8.043, 5.351], [0.166, 2.857, 6.948], [4.703, 9.292, 5.941], [2.963, 4.2, 9.539], [6.062, 10.117, 6.453], [10.09, 9.16, 5.041], [4.404, 7.604, 15.962], [6.029, 2.026, 8.568], [1.191, 6.024, 11.032], [9.2, 10.286, 5.817], [1.079, 9.39, 9.313], [1.492, 3.735, 9.1], [9.912, 10.384, 11.934], [9.614, 5.577, 7.479], [10.008, 0.92, 10.723], [4.373, 1.833, 11.117], [9.592, 2.688, 9.121], [6.267, 6.156, 8.008], [6.085, 9.027, 11.348], [4.55, 5.86, 6.098], [0.956, 9.827, 11.982], [10.116, 6.56, 5.111], [7.469, 5.895, 5.791], [5.995, 3.833, 6.569], [8.076, 2.392, 7.026], [6.197, 0.578, 9.235], [3.377, 9.182, 10.687], [9.087, 5.544, 5.902], [8.804, 1.825, 10.194], [3.85, 4.76, 8.269], [8.864, 9.14, 11.565], [1.582, 7.569, 11.385], [4.943, 7.029, 10.207], [7.521, 8.236, 11.484], [6.465, 2.39, 7.051], [8.207, 2.984, 11.146], [0.338, 6.315, 9.647], [7.404, 8.18, 14.392], [6.226, 4.421, 20.322], [8.048, 10.454, 19.891], [4.656, 0.474, 21.949], [8.148, 1.736, 23.528], [6.132, 9.136, 14.696], [2.922, 8.138, 17.2], [5.924, 0.504, 16.134], [6.394, 2.887, 23.957], [9.248, 6.047, 18.354], [8.1, 7.352, 17.503], [9.894, 4.322, 22.426], [10.484, 3.211, 16.732], [4.655, 5.724, 21.944], [9.901, 0.445, 23.902], [1.144, 0.479, 21.945], [4.65, 6.983, 23.525], [3.738, 7.56, 19.008], [8.356, 9.051, 18.485], [9.903, 8.137, 23.955], [8.151, 8.452, 22.142], [4.653, 8.451, 22.137], [6.33, 9.509, 20.344], [7.863, 0.009, 16.358], [4.649, 1.736, 23.528], [1.094, 2.253, 19.254], [4.64, 5.956, 19.734], [9.382, 1.026, 18.623], [5.886, 3.023, 18.66], [5.817, 2.358, 16.791], [1.145, 1.737, 23.527], [9.821, 8.073, 16.633], [1.145, 3.203, 22.135], [1.147, 6.987, 23.522], [4.193, 2.035, 19.16], [2.294, 8.875, 15.312], [9.792, 2.979, 18.581], [6.404, 0.446, 23.9], [4.648, 3.198, 22.133], [2.897, 5.694, 23.887], [9.901, 9.574, 22.429], [8.143, 5.729, 21.945], [2.896, 4.317, 22.423], [8.145, 3.202, 22.137], [1.139, 5.727, 21.942], [6.677, 1.33, 19.45], [4.915, 4.789, 18.061], [6.777, 6.658, 18.94], [9.79, 9.926, 17.177], [2.898, 10.017, 20.24], [2.898, 8.134, 23.953], [10.15, 0.663, 15.595], [4.76, 0.173, 19.594], [9.821, 4.286, 20.214], [6.398, 5.694, 23.901], [1.178, 9.744, 18.054], [6.398, 8.136, 23.959], [4.071, 8.877, 14.446], [6.404, 9.569, 22.431], [8.156, 0.479, 21.946], [1.134, 0.365, 19.787], [8.015, 5.272, 19.796], [6.396, 4.321, 22.428], [4.88, 10.112, 17.657], [9.896, 2.888, 23.955], [2.898, 0.445, 23.895], [8.15, 6.984, 23.529], [2.897, 2.886, 23.953], [1.967, 6.509, 17.169], [10.012, 9.753, 20.381], [1.15, 8.454, 22.131], [9.894, 5.695, 23.897], [2.901, 9.57, 22.428], [3.003, 4.928, 20.122], [0.497, 2.129, 15.493], [8.718, 9.086, 14.339], [6.934, 4.167, 13.086], [0.914, 6.932, 19.651], [4.249, 0.387, 14.832], [7.045, 1.344, 14.359], [3.446, 1.792, 14.056], [2.024, 2.34, 14.869], [2.583, 3.762, 17.68], [7.887, 3.695, 18.458], [3.475, 1.388, 12.35], [0.423, 7.323, 14.139], [5.461, 5.271, 15.399], [6.187, 2.604, 13.57], [9.455, 0.768, 13.171], [4.666, 3.027, 14.266], [8.555, 0.36, 14.623]]}, "structure_after_r2SCAN": {"cell_angstrom": [10.5, 10.5, 29.0], "elements": "O O Si O O O O Si Si O O Si O O O Si O O Si Si Si O O Si O O O Si O O Si Si O O O O O Si Si O O O Si Si O O Si O O Si O O O O O O O O O Si O Si Si O O O O Si Si O O Si O Hf O Hf O Hf Hf O O Hf Hf O O O O Hf O O O O O O O Hf O Hf O Hf O Hf O O Hf O O Hf O O O Hf O Hf O O O O O Hf O O O Hf O O O O Hf Hf O Hf Hf Hf O O O Hf O O O O O Hf O Al O O Ra O O Al O Ra O O Ra Ra Al O O Al", "tags": "011101000101001110010010000011001100010010101110111010100001101011110111112211121121222211222112111112122111222222221111121112121221121222211222111111111111111111", "positions_angstrom": [[2.293, 9.936, 7.017], [7.681, 0.69, 9.88], [4.658, 8.238, 11.21], [2.653, 5.354, 10.608], [10.026, 10.475, 7.222], [0.47, 5.366, 12.244], [7.614, 9.796, 5.914], [3.198, 8.731, 6.423], [0.568, 2.601, 8.49], [4.246, 7.83, 12.73], [9.346, 1.275, 5.126], [1.78, 9.009, 10.735], [1.461, 1.271, 8.498], [9.196, 4.045, 5.257], [5.814, 2.529, 11.764], [6.342, 6.282, 9.642], [7.595, 6.929, 15.573], [6.15, 9.936, 8.069], [1.002, 10.329, 7.917], [6.947, 3.794, 11.535], [3.392, 6.002, 7.299], [3.493, 7.612, 7.576], [7.431, 7.393, 12.917], [0.441, 7.893, 5.623], [5.853, 1.203, 6.108], [0.282, 7.858, 7.264], [1.754, 5.787, 7.366], [6.083, 5.442, 6.565], [7.598, 7.168, 10.215], [4.977, 0.594, 10.276], [0.398, 6.431, 8.075], [9.341, 2.633, 6.046], [6.471, 4.824, 10.405], [3.771, 2.968, 10.215], [2.081, 8.043, 5.351], [0.166, 2.857, 6.948], [4.703, 9.292, 5.941], [2.978, 4.192, 9.548], [6.062, 10.117, 6.453], [10.09, 9.16, 5.041], [4.536, 7.472, 15.919], [6.029, 2.026, 8.568], [1.197, 6.008, 11.021], [9.2, 10.286, 5.817], [1.099, 9.372, 9.298], [1.51, 3.72, 9.1], [9.974, 10.341, 11.93], [9.614, 5.577, 7.479], [10.028, 0.893, 10.722], [4.41, 1.833, 11.142], [9.598, 2.674, 9.125], [6.267, 6.156, 8.008], [6.136, 9.002, 11.316], [4.55, 5.86, 6.098], [1.028, 9.833, 11.949], [10.116, 6.56, 5.111], [7.469, 5.895, 5.791], [5.995, 3.833, 6.569], [8.076, 2.392, 7.026], [6.206, 0.578, 9.238], [3.408, 9.115, 10.636], [9.087, 5.544, 5.902], [8.829, 1.802, 10.209], [3.85, 4.76, 8.269], [8.914, 9.117, 11.538], [1.568, 7.549, 11.391], [4.987, 6.989, 10.206], [7.574, 8.207, 11.483], [6.465, 2.39, 7.051], [8.247, 2.947, 11.177], [0.339, 6.303, 9.64], [7.522, 8.091, 14.409], [6.434, 4.207, 20.388], [8.228, 10.224, 19.933], [4.852, 0.237, 22.004], [8.344, 1.499, 23.583], [6.254, 9.066, 14.701], [3.015, 7.9, 17.142], [6.065, 0.386, 16.15], [6.59, 2.65, 24.012], [9.427, 5.896, 18.419], [8.266, 7.176, 17.528], [10.09, 4.084, 22.481], [10.656, 3.082, 16.805], [4.852, 5.487, 21.999], [10.097, 0.208, 23.957], [1.341, 0.242, 22.0], [4.846, 6.746, 23.58], [3.863, 7.276, 18.953], [8.454, 8.908, 18.449], [10.1, 7.9, 24.01], [8.348, 8.215, 22.197], [4.849, 8.214, 22.192], [6.516, 9.282, 20.407], [8.0, -0.082, 16.37], [4.845, 1.499, 23.583], [1.297, 1.985, 19.284], [4.825, 5.739, 19.764], [9.554, 0.823, 18.689], [6.092, 2.826, 18.726], [5.97, 2.229, 16.839], [1.342, 1.499, 23.582], [9.946, 7.918, 16.647], [1.341, 2.966, 22.19], [1.344, 6.75, 23.577], [4.408, 1.835, 19.246], [2.402, 8.741, 15.314], [10.007, 2.762, 18.652], [6.601, 0.208, 23.955], [4.844, 2.961, 22.188], [3.094, 5.457, 23.942], [10.097, 9.336, 22.484], [8.34, 5.492, 22.0], [3.093, 4.08, 22.478], [8.342, 2.965, 22.192], [1.336, 5.49, 21.997], [6.871, 1.116, 19.527], [5.126, 4.578, 18.138], [6.957, 6.462, 18.992], [9.922, 9.769, 17.184], [3.096, 9.779, 20.283], [3.094, 7.897, 24.008], [10.275, 0.551, 15.626], [4.959, -0.024, 19.64], [10.014, 4.068, 20.278], [6.595, 5.457, 23.956], [1.327, 9.534, 18.066], [6.594, 7.898, 24.014], [4.18, 8.792, 14.461], [6.6, 9.332, 22.486], [8.352, 0.241, 22.002], [1.319, 0.098, 19.815], [8.215, 5.074, 19.827], [6.593, 4.084, 22.483], [5.08, 9.979, 17.695], [10.092, 2.651, 24.01], [3.094, 0.208, 23.95], [8.346, 6.747, 23.584], [3.093, 2.648, 24.008], [2.088, 6.275, 16.998], [10.186, 9.499, 20.427], [1.347, 8.216, 22.186], [10.091, 5.458, 23.952], [3.098, 9.332, 22.483], [3.214, 4.705, 20.195], [0.623, 2.009, 15.543], [8.851, 8.983, 14.358], [7.017, 4.111, 13.125], [1.192, 6.641, 19.686], [4.349, 0.293, 14.877], [7.169, 1.262, 14.361], [3.567, 1.702, 14.099], [2.151, 2.231, 14.936], [2.828, 3.486, 17.658], [8.098, 3.484, 18.532], [3.538, 1.354, 12.379], [0.508, 7.092, 14.227], [5.603, 5.113, 15.505], [6.297, 2.522, 13.586], [9.55, 0.706, 13.19], [4.791, 2.918, 14.312], [8.675, 0.258, 14.642]]}, "run_times": ["melt and quench of 2 cells with the learned potential PET-MAD, 64 runs (162 atoms): 1,942 to 4,843 s each on 4 vCPUs (AMD EPYC, Intel Xeon).", "r²SCAN relaxation, 128 runs (162 atoms): 213 to 3,487 s each on 16 vCPUs (AMD EPYC, Intel Xeon).", "HSE06 single point, 4 runs (162 atoms): 489 to 642 s each on 16 vCPUs (AMD EPYC)."]}